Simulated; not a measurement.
{"formula": "MnAl2", "space_group": "Cmcm", "property": "phonon-limited electrical resistivity", "method": {"name": "Harmonic phonons and their coupling to each spin's electrons by linear response in PBEsol, without spin–orbit coupling, and then the Boltzmann equation with the spins held in the ground state's order, whose result our own script scales to the converged plasma energies", "program": "dft", "known_error": "It leaves out magnons and disorder of the spins, and in our tests it gave 0.24 to 0.79 times the measured resistivities of seven magnets that are ordered at 300 K, and Fe's current a polarisation of 21%, against 77% measured in a film (arXiv:2412.20531)."}, "notes": ["The mesh of phonons stands for a supercell 11 Å wide.", "The resistivity that is given without an axis is the inverse of the conductivity's mean over directions, any mean free path is a mean too, and each plasma energy a root mean square.", "Magnons and disorder of the spins are left out. They add to the resistivity and mix the two spins' currents, the more so the nearer the ordering temperature is, which isn't calculated here.", "A magnet's phonons are interpolated plainly, with no correction from the mesh for the Fermi surface, which can put λ a fifth or more off.", "These numbers are for spins that are held in order, which can itself make directions differ. If the real crystal orders only below 300 K, or not at all, then at 300 K its current isn't polarised, and any disordered moments may scatter more than the phonons do.", "It's in PBEsol since we don't run r²SCAN's linear response on magnets.", "The remaining notes are on the crystal's structure and ground state.", "r²SCAN can give a metal moments that are too large, or that the real one lacks, and can choose the wrong order."], "caution": "Some of these results are doubtful; see the notes after them.", "structure": {"cell": {"a": 3.745, "b": 12.027, "c": 3.76}, "sites": [["Mn", "4c", 0, 0.089, 0.25], ["Al", "4c", 0, 0.4238, 0.25], ["Al", "4c", 0, 0.7497, 0.25]], "relaxed_in": "r²SCAN", "starting_structure": "a calculated one from the Alexandria database"}, "values": {"resistivity_300K_microohm_cm": 45, "resistivity_by_axis_300K_microohm_cm": {"a": 33, "b": 150, "c": 33}, "current_weighted_mean_free_path_300K_nm": 5.8, "size_of_the_currents_spin_polarisation_percent": 0, "carriers_by_spin": {"each": {"plasma_energy_eV": 2.1, "states_at_fermi_level_per_eV_per_atom": 0.24, "electron_phonon_coupling_lambda": 0.46, "transport_electron_phonon_coupling": 0.42}}}, "ground_state": {"method": "r²SCAN", "program": "dft", "energy_above_hull_meV_per_atom": 0, "magnetic_order": "antiferromagnetic"}, "notes_on_the_results": {"notes": ["The values aren't for the structure given, but for the one to which it relaxes again in PBEsol, where its volume is 4.8% smaller and its cell's proportions change by 5%. The moments within its atoms' spheres are 33% below the ground state's.", "The two spins conduct alike along every direction, so the current isn't polarised.", "Any mean free path isn't scaled to the converged plasma energies, and its convergence wasn't checked. With an eighth of the points on the mesh for the Fermi surface, the resistivity differs by up to 12%. For any spin that carries much of the current, the full mesh's density of states is within 3% of the converged one. The phonons' own mesh wasn't refined. At q = (0, 0, 0.5), q = (0, 0.5, 0), q = (0, 0.5, 0.5), q = (0.5, 0, 0.5), q = (0.5, 0.5, 0) and q = (0.5, 0.5, 0.5) in the reciprocal axes of the cell that is given, where a distortion would double the magnetic cell, the phonons are merely interpolated, so an instability there could be missed."]}, "run_times": {"this_property": ["PBEsol single point (12 atoms, 50 k-points, spin-polarised): 7 s on 4 vCPUs (AMD EPYC).", "PBEsol single point (12 atoms, 540 k-points, spin-polarised): 11 s on 16 vCPUs (AMD EPYC).", "PBEsol relaxation (12 atoms, 270 k-points, spin-polarised, 7 steps): 11 s on 16 vCPUs (AMD EPYC).", "PBEsol DFPT electron–phonon coupling with its ground state and Boltzmann resistivity (12 atoms, 324 k-points, 12-point q-mesh, 6,144-point fine k- and q-mesh, spin-polarised): 27 min on 60 vCPUs (Intel Xeon).", "Together these used 27 vCPU-hours."]}}